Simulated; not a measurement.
{"formula": "CaMgPuO6", "space_group": "P-31c", "property": "band gap", "method": {"name": "HSE06, without phonons or spin–orbit coupling, but for the values that name the coupling", "program": "dft", "known_error": "In our three tests on gaps that end in an empty f level, HSE06 without spin–orbit coupling lay 0 to 1.1 eV above the measured optical gap."}, "notes": ["The change that spin–orbit coupling makes to the gap is from HSE06 made self-consistent with it.", "The remaining notes are on the crystal's structure and ground state.", "The ground state's two gaps alone don't show whether spin–orbit coupling has inverted the bands."], "structure": {"cell": {"a": 5.35, "c": 9.784}, "sites": [["Ca", "2b", 0, 0, 0], ["Mg", "2c", "1/3", "2/3", 0.25], ["Pu", "2d", "2/3", "1/3", 0.25], ["O", "12i", 0.0165, 0.3696, 0.6415]], "relaxed_in": "r²SCAN", "starting_structure": "a calculated one from the Alexandria database"}, "values": {"band_gap_eV": 2.26, "gap_type": "direct", "valence_top_at": "Γ", "conduction_bottom_at": "Γ", "least_direct_gap_eV": 2.26, "band_gap_with_spin_orbit_eV": 1.85, "least_direct_gap_with_spin_orbit_eV": 1.85}, "ground_state": {"method": "r²SCAN", "program": "dft", "energy_above_hull_meV_per_atom": 163, "band_gap_eV": 0.54, "band_gap_with_spin_orbit_eV": 0.27, "magnetic_order": "none"}, "run_times": {"this_property": ["HSE06 single point with band energies (18 atoms, 75 k-points, bands at 3 k-points): 2.9 min on 16 vCPUs (Intel Xeon).", "HSE06+SOC single point (18 atoms, 75 k-points): 26 min on 16 vCPUs (Intel Xeon).", "Together these used 7.6 vCPU-hours."]}}